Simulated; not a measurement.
{"formula": "Sc5Ni2Sn", "space_group": "I4/mcm", "property": "a calculation that gave no result", "of": {"calculation": "the spins' linear response", "settings": {"transition": "Curie", "functional": "r2SCAN"}}, "method": {"name": "the spins' linear response, for the crystal as relaxed in r²SCAN", "program": "dft"}, "caution": "The crystal's structure or ground state is in some doubt; see the notes after the results.", "structure": {"cell": {"a": 7.191, "c": 12.427}, "sites": [["Sc", "4c", 0, 0, 0], ["Sc", "16l", 0.159, 0.659, 0.1342], ["Ni", "8h", 0.3713, 0.8713, 0], ["Sn", "4a", 0, 0, 0.25]], "relaxed_in": "r²SCAN", "starting_structure": "a calculated one from the Alexandria database"}, "ground_state": {"method": "r²SCAN", "program": "dft", "energy_above_hull_meV_per_atom": 31, "magnetic_order": "ferromagnetic", "kind_of_order_is_decided_in_this_method": false}, "notes_on_the_results": {"notes": ["The calculation in r²SCAN gave no ordering temperature. The response couldn't be completed, as happens where a moment dies on the finer mesh or the state is unstable, so there are no values.", "The remaining notes are on the crystal's structure and ground state.", "The magnetic order is undecided, since the lowest states are too close to rank with confidence. DFT often gives a metal weak moments that the real one lacks, so this one's may not be real."]}, "run_times": {"this_calculation": ["r²SCAN single point (16 atoms, 75 k-points, spin-polarised, light settings): 23 s on 4 vCPUs (AMD EPYC).", "r²SCAN single point with exchange couplings, stopped by an error (16 atoms, 7×7×7 k-mesh, spin-polarised): 12 min on 16 vCPUs (Intel Xeon).", "Together these used 3.1 vCPU-hours."]}}